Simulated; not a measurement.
{"formula": "AuAsTe2", "space_group": "P2", "property": "spin–orbit splittings at the band edges", "method": {"name": "r²SCAN with spin–orbit coupling", "program": "dft", "known_error": "In our tests on 11 semiconductors with no atom heavier than tellurium, r²SCAN's split-off energies were typically 5% under the measured ones (in Carrier and Wei, arXiv:cond-mat/0403409), while its gaps are usually too narrow, and its spin splittings have had only one test against measurement (Sakano et al., arXiv:1205.3005)."}, "notes": ["The bands, and so the gap, were made self-consistent with spin–orbit coupling, with no atom moved.", "Coordinates of k are in the reciprocal axes of the conventional cell.", "The remaining notes are on the crystal's structure and ground state.", "Without spin–orbit coupling, a narrow gap in r²SCAN+rVV10 of a compound of Sb, Te, Hg or Tl can be too wide as well as too narrow."], "structure": {"cell": {"a": 7.119, "b": 4.428, "c": 7.707, "beta": 97.41}, "sites": [["Au", "2e", 0.2164, 0, 0.5049], ["As", "1a", 0, 0.8527, 0], ["As", "1c", 0.5, 0.1253, 0], ["Te", "2e", 0.1893, 0.2677, 0.2075], ["Te", "2e", 0.3081, 0.7173, 0.7943]], "relaxed_in": "r²SCAN+rVV10", "starting_structure": "a calculated one from the Alexandria database"}, "values": {"r²SCAN_gap_without_the_coupling_eV": 0.62, "r²SCAN_gap_with_the_coupling_eV": 0.59, "valence_top_at": "zone-boundary point k = (0, 0.5, 0)", "conduction_bottom_at": "near k = (0.2, 0.2, −0.14)", "valence_spin_splitting_meV": 0, "valence_spin_splitting_coefficient_α_eV_Å": 0.15, "conduction_spin_splitting_meV": 39}, "ground_state": {"method": "r²SCAN+rVV10", "program": "dft", "energy_above_hull_meV_per_atom": 123, "magnetic_order": "none"}, "notes_on_the_results": {"notes": ["Without the coupling, neither edge is a threefold level that lies clear of the other bands, so no split-off energy is given.", "Spins at the valence edge: the band's two branches lie within 1 meV of each other. Near the zone-boundary point k = (0, 0.5, 0) they part by 2αk, with a linear coefficient α of 0.15 eV Å along [3 0 −2], 0.11 roughly along [1 0 1], and next to nothing at right angles to both. The spins turn the opposite way to k as k goes round the point, in Dresselhaus's pattern. Their component along any one axis makes up at most 64% of their squared length, with each direction of k weighted by its splitting squared. Rashba's pattern makes up 2% of the spins' squared length, with the same weights.", "Spins at the conduction edge: the band's two branches lie 39 meV apart. The edge is a valley away from the k-points at which time reversal makes them meet, so it has no linear coefficient. Of such points the band comes nearest to the edge at the zone-boundary point k = (0.5, 0.5, −0.5), 83 meV higher, near which its branches part by 2αk, with α of 0.22 eV Å roughly along [2 0 −3] and next to nothing across it."]}, "run_times": {"this_property": ["r²SCAN single point, 2 runs (8 atoms): 13 s (50 k-points) and 26 s (168 k-points) on 4 vCPUs (AMD EPYC).", "r²SCAN single point with band energies (8 atoms, 100 k-points, bands at 157 k-points): 23 s on 16 vCPUs (AMD EPYC).", "r²SCAN single point with band energies, 2 runs (8 atoms, 100 k-points): 23 s (bands at 15 k-points) and 31 s (bands at 45 k-points) on 4 vCPUs (AMD EPYC).", "r²SCAN+SOC single point with band energies (8 atoms, 72 k-points, with a search for the band edges over many further k-points): 44 s on 16 vCPUs (AMD EPYC).", "Together these used 24 vCPU-minutes."]}}